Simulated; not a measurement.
{"formula": "SrSnO3", "space_group": "Imma", "property": "point defect", "of": {"defect": "N on O's site", "site": ["O", "8g", 0.25, 0.0402, 0.25]}, "method": {"name": "HSE06 supercell at one k-point, with the atoms relaxed from where r²SCAN left them after a search in PBEsol, and corrected for its size, with r²SCAN's changes of energy in a larger supercell of 130 atoms", "program": "VASP 6.6.1, with our DFT code for the band gap and the permittivities, and pydefect 0.10.1 for the correction", "known_error": "Only two deep acceptors' levels were checked, which were 0.06 and 0.13 eV deeper than measured; those tests had no larger supercell and no relaxation in the hybrid."}, "notes": ["Each charge's spin was chosen at a k-point that splits degenerate levels, and in PBEsol unless another came close there, so a higher one may be the true one. Only the nearest neighbours are listed, so longer bonds may be left out. An element's sites are numbered in the order in which the structure lists them.", "The remaining notes are on the crystal's structure and ground state.", "The gap in r²SCAN is typically 20 to 30% too narrow, by our tests."], "caution": "Some of these results are doubtful; see the notes after them.", "structure": {"cell": {"a": 5.717, "b": 8.051, "c": 5.763}, "sites": [["Sr", "4e", 0, 0.25, 0.4927], ["Sn", "4a", 0, 0, 0], ["O", "4e", 0, 0.25, 0.9268], ["O", "8g", 0.25, 0.0402, 0.25]], "relaxed_in": "r²SCAN", "starting_structure": "a calculated one from the Materials Project"}, "values": {"host_band_gap_eV": 3.47, "stable_charges": [1, 0, -1], "transition_levels": [{"charges": "+1/0", "above_valence_band_eV": 1.28, "below_conduction_band_eV": 2.19}, {"charges": "0/-1", "above_valence_band_eV": 2.24, "below_conduction_band_eV": 1.23}], "capture_of_a_carrier": {"charge_before": -1, "captures": "hole", "zero_phonon_line_eV": 2.24, "relaxation_energy_eV": 1.1, "mean_phonon_energy_meV": 50, "huang_rhys_factor": 22.0, "classical_barrier_to_nonradiative_capture_eV": 0.3, "emission_peak_if_radiative_eV": 1.14, "emission_width_at_300_K_eV": 0.64}}, "ground_state": {"method": "r²SCAN", "program": "our DFT code", "energy_above_hull_meV_per_atom": 0, "magnetic_order": "none"}, "notes_on_the_results": {"notes": ["The perfect crystal gains by a distortion that a defect or a carrier set off in another calculation, so it is probably unstable at 0 K, and these numbers are for the undistorted form.", "Charges from +1 to −1 were calculated, in a supercell of 60 atoms whose images lie 9.9 Å apart. There, at one mean-value k-point, away from Γ, VASP relaxed 29 defect structures with PBEsol, and then, with r²SCAN, the best at each charge that the defect held. A relaxation stops, often at its first step in the second functional, once it is predicted to gain under 4 meV more in the first or 8 meV in the second, and that gain is counted. One that runs out of steps may have up to 50 meV left. The size correction (after Kumagai and Oba) uses a static permittivity of 13 to 22 by axis. Each of two sites of O had its own search through the charges. The numbers here are for the site O2, on which the defect costs least in r²SCAN, to within 0.05 eV, at a charge of 0.", "VASP then relaxed the perfect cell and three of the defect's structures in HSE06, on the same lattice. The perfect cell's atoms hardly moved. The valence-band top is the perfect cell's highest level, moved by r²SCAN's step from its k-point to the true top, and the gap of 3.5 eV is HSE06's by our DFT code. These values leave out spin–orbit coupling, which hardly changes the ground state's gap.", "With r²SCAN, VASP also relaxed the states that are stable or nearly so in a larger supercell, of 130 atoms whose images lie 12.7 Å apart, and corrected them likewise. That changed their energies by 0.00 eV at +1, −0.01 eV at 0 and −0.01 eV at −1. HSE06 wasn't run in that cell, and its energies at those charges are given the same changes.", "As the Fermi level rises through the gap, the defect's charge goes from +1 to 0, then −1. (+1/0) lies 1.28 eV above the valence-band top and 2.19 eV below the conduction-band bottom. (0/−1) lies 2.24 eV above the valence-band top and 1.23 eV below the conduction-band bottom.", "Counting from the valence-band top, the study from r²SCAN's energies, in the same gap, has (+1/0) at 1.38 eV; (0/−1) at 2.33 eV.", "At a charge of −1, it has 2 Sn at 2.01 Å and 2 Sr at 2.59 Å, where O had 2 Sn at 2.06 Å and 2 Sr at 2.62 Å. At a charge of 0, with one unpaired electron and 81% of the atoms' spin on one N, it has 2 Sn at 2.09 Å and 4 Sr at 2.72 to 3.04 Å, where O had 2 Sn at 2.06 Å and 4 Sr at 2.62 to 3.11 Å. At a charge of +1, with two unpaired electrons and 77% of the atoms' spin on one N, it has 2 Sn at 2.17 Å and 4 Sr at 2.85 to 3.09 Å, where O had 2 Sn at 2.06 Å and 4 Sr at 2.62 to 3.11 Å.", "The defect's own relaxation in HSE06 gained 0.01 eV at +1, 0.00 eV at 0 and 0.01 eV at −1.", "At a charge of −1 the defect can capture a hole from the valence-band top, which frees 2.24 eV. The atoms then move, by 2.7 amu^½ Å in mass-weighted distance, and give 1.10 eV to phonons, so the emission peaks at 1.14 eV. Of that relaxation, 0.41 eV is the correction for the cell's size, mostly for the ions' polarisation beyond it. The motion and its forces are only those within the cell. By the forces that set off that motion, the phonons' mean energy is 50 meV, and so the Huang–Rhys factor is 22. That makes the band 0.55 eV wide at half its height in the cold, and 0.64 eV at 300 K. The two states' parabolas cross 0.30 eV up, which is the classical barrier to capture without light. Any error in HSE06's gap passes into these energies. Stiff modes rule the phonons' mean energy, so the Huang–Rhys factor is a lower bound. In our one test, HSE06 put the emission of C in GaN 0.6 eV too low.", "At a charge of +1 at least one starting structure didn't settle, or rearranged the whole cell, and is left out.", "The levels on the other site are only for information, and are from r²SCAN's energies in the first supercell, counted from HSE06's valence-band top. On O1 it costs as much in mid-gap, and has (+1/0) at 1.35 eV; (0/−1) at 2.36 eV.", "HSE06 often makes so wide a gap too narrow, by a few tenths of an eV or, in the widest, by over 2 eV, so levels may lie further from one edge or both than is given, and one just inside the true gap may be missed.", "Another form of this crystal is 4 meV per atom lower, so this one may be unstable to a distortion that this supercell can't hold."]}, "run_times": {"this_property": ["Our DFT code, r²SCAN single point (10 atoms, 4×4×4 k-mesh): 7 s on 4 vCPUs (AMD EPYC).", "Our DFT code, HSE06 single point with band energies (10 atoms, 4×4×4 k-mesh, bands at 1 k-point): 32 s on 16 vCPUs (AMD EPYC).", "Our DFT code, r²SCAN single point with band energies (10 atoms, 5×5×5 k-mesh, bands at 4 k-points): 8 s on 4 vCPUs (AMD EPYC).", "Our DFT code, r²SCAN DFPT Γ-point phonons, permittivity and Born charges with their ground state (10 atoms, 5×5×5 k-mesh, further k-points of its own for the field's response): 25 s on 16 vCPUs (AMD EPYC).", "pydefect, finite-size charge corrections, 31 runs: 2 to 3 s each on 4 vCPUs, summing to 70 s.", "Its runs, timed or not, include those on the perfect crystal, and the semilocal search for the defect's structures."]}}